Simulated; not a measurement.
{"formula": "La3YO6", "space_group": "Ia-3", "property": "shifts of the vibrations at Γ with pressure", "method": {"name": "harmonic modes at Γ, from force constants by perturbation theory in r²SCAN, in cells with 2% less and more volume, with the shape and atoms relaxed", "program": "The DFT code, with our own scripts for the modes and their slopes", "known_error": "In our tests on 14 insulators without moments, half of 62 measured slopes, all under 10 cm⁻¹ per GPa, were met within 0.4, and nine in ten within 1.1."}, "notes": ["A Grüneisen parameter is −d ln ν/d ln V, and a slope is that times the frequency over the bulk modulus, both at zero pressure and 0 K.", "In our tests, two codes' Grüneisen parameters differed by up to 0.15 for lines above 170 cm⁻¹, and mostly by up to 0.4 for those from 90 to 150, and none under 90 was compared. For a line near 90 cm⁻¹ that pressure softens fast, they were −5.9 and −4.4.", "Polar modes are taken at their transverse frequencies.", "The remaining notes are on the crystal's structure and ground state.", "The gap in r²SCAN is typically 20 to 30% too narrow, by our tests."], "values": {"highest_mode_slope_cm-1_per_GPa": 5.9, "highest_mode_gruneisen_parameter": 1.37, "least_gruneisen_parameter_of_modes_from_50_cm-1": -0.7, "modes": [{"frequency_cm-1": 88, "symmetry": "Tg", "allowed_in": "Raman", "gruneisen_parameter": -0.1, "slope_cm-1_per_GPa": -0.1, "kinetic_energy_and_motion": "La 95%"}, {"frequency_cm-1": 93, "symmetry": "Tu", "allowed_in": "infrared", "gruneisen_parameter": -0.6, "slope_cm-1_per_GPa": -0.5, "kinetic_energy_and_motion": "La 67%, Y 24%"}, {"frequency_cm-1": 95, "symmetry": "Tg", "allowed_in": "Raman", "gruneisen_parameter": 0.4, "slope_cm-1_per_GPa": 0.3, "kinetic_energy_and_motion": "La 95%"}, {"frequency_cm-1": 99, "symmetry": "Eu", "allowed_in": "neither Raman nor infrared", "gruneisen_parameter": 0.6, "slope_cm-1_per_GPa": 0.5, "kinetic_energy_and_motion": "La 70%, Y 24%"}, {"frequency_cm-1": 102, "symmetry": "Au", "allowed_in": "neither Raman nor infrared", "gruneisen_parameter": -0.7, "slope_cm-1_per_GPa": -0.6, "kinetic_energy_and_motion": "La 48%, Y 46%"}, {"frequency_cm-1": 118, "symmetry": "Ag", "allowed_in": "Raman", "gruneisen_parameter": 1.3, "slope_cm-1_per_GPa": 1.3, "kinetic_energy_and_motion": "La 95%"}, {"frequency_cm-1": 124, "symmetry": "Tu", "allowed_in": "infrared", "gruneisen_parameter": 1.0, "slope_cm-1_per_GPa": 1.1, "kinetic_energy_and_motion": "La 95%"}, {"frequency_cm-1": 129, "symmetry": "Tg", "allowed_in": "Raman", "gruneisen_parameter": 1.4, "slope_cm-1_per_GPa": 1.5, "kinetic_energy_and_motion": "La 96%"}, {"frequency_cm-1": 132, "symmetry": "Tu", "allowed_in": "infrared", "gruneisen_parameter": 1.2, "slope_cm-1_per_GPa": 1.3, "kinetic_energy_and_motion": "La 74%, Y 21%"}, {"frequency_cm-1": 141, "symmetry": "Eg", "allowed_in": "Raman", "gruneisen_parameter": 1.1, "slope_cm-1_per_GPa": 1.3, "kinetic_energy_and_motion": "La 94%"}, {"frequency_cm-1": 144, "symmetry": "Tu", "allowed_in": "infrared", "gruneisen_parameter": 1.8, "slope_cm-1_per_GPa": 2.1, "kinetic_energy_and_motion": "Y 59%, La 38%"}, {"frequency_cm-1": 163, "symmetry": "Tu", "allowed_in": "infrared", "gruneisen_parameter": 1.5, "slope_cm-1_per_GPa": 2.0, "kinetic_energy_and_motion": "Y 54%, La 40%"}, {"frequency_cm-1": 175, "symmetry": "Tg", "allowed_in": "Raman", "gruneisen_parameter": 1.45, "slope_cm-1_per_GPa": 2.1, "kinetic_energy_and_motion": "La 92%"}, {"frequency_cm-1": 180, "symmetry": "Au", "allowed_in": "neither Raman nor infrared", "gruneisen_parameter": 2.2, "slope_cm-1_per_GPa": 3.2, "kinetic_energy_and_motion": "Y 49%, La 42%"}, {"frequency_cm-1": 191, "symmetry": "Tg", "allowed_in": "Raman", "gruneisen_parameter": 1.21, "slope_cm-1_per_GPa": 1.9, "kinetic_energy_and_motion": "La 95%"}, {"frequency_cm-1": 196, "symmetry": "Tu", "allowed_in": "infrared", "gruneisen_parameter": 1.93, "slope_cm-1_per_GPa": 3.1, "kinetic_energy_and_motion": "Y 59%, La 27%"}, {"frequency_cm-1": 198, "symmetry": "Eu", "allowed_in": "neither Raman nor infrared", "gruneisen_parameter": 2.09, "slope_cm-1_per_GPa": 3.4, "kinetic_energy_and_motion": "Y 66%, La 23%"}, {"frequency_cm-1": 229, "symmetry": "Tu", "allowed_in": "infrared", "gruneisen_parameter": 2.83, "slope_cm-1_per_GPa": 5.3, "kinetic_energy_and_motion": "O 89%; stretches Y–O and La–O"}, {"frequency_cm-1": 237, "symmetry": "Tu", "allowed_in": "infrared", "gruneisen_parameter": 1.14, "slope_cm-1_per_GPa": 2.2, "kinetic_energy_and_motion": "La 60%, Y 32%"}, {"frequency_cm-1": 255, "symmetry": "Au", "allowed_in": "neither Raman nor infrared", "gruneisen_parameter": 2.82, "slope_cm-1_per_GPa": 5.8, "kinetic_energy_and_motion": "O 93%; stretches Y–O and La–O"}, {"frequency_cm-1": 265, "symmetry": "Tu", "allowed_in": "infrared", "gruneisen_parameter": 2.3, "slope_cm-1_per_GPa": 5.0, "kinetic_energy_and_motion": "O 88%; stretches La–O and Y–O"}, {"frequency_cm-1": 268, "symmetry": "Tg", "allowed_in": "Raman", "gruneisen_parameter": 1.32, "slope_cm-1_per_GPa": 2.9, "kinetic_energy_and_motion": "O 94%; stretches La–O"}, {"frequency_cm-1": 270, "symmetry": "Tu", "allowed_in": "infrared", "gruneisen_parameter": 1.58, "slope_cm-1_per_GPa": 3.5, "kinetic_energy_and_motion": "O 86%; stretches La–O"}, {"frequency_cm-1": 274, "symmetry": "Tg", "allowed_in": "Raman", "gruneisen_parameter": 1.36, "slope_cm-1_per_GPa": 3.0, "kinetic_energy_and_motion": "O 99%; stretches La–O"}, {"frequency_cm-1": 278, "symmetry": "Eg", "allowed_in": "Raman", "gruneisen_parameter": 1.55, "slope_cm-1_per_GPa": 3.5, "kinetic_energy_and_motion": "O 99%; stretches La–O"}, {"frequency_cm-1": 283, "symmetry": "Tu", "allowed_in": "infrared", "gruneisen_parameter": 2.55, "slope_cm-1_per_GPa": 5.9, "kinetic_energy_and_motion": "O 92%; stretches Y–O"}, {"frequency_cm-1": 283, "symmetry": "Tg", "allowed_in": "Raman", "gruneisen_parameter": 2.03, "slope_cm-1_per_GPa": 4.7, "kinetic_energy_and_motion": "O 97%; stretches La–O"}, {"frequency_cm-1": 286, "symmetry": "Eu", "allowed_in": "neither Raman nor infrared", "gruneisen_parameter": 1.61, "slope_cm-1_per_GPa": 3.8, "kinetic_energy_and_motion": "O 95%; stretches La–O"}, {"frequency_cm-1": 293, "symmetry": "Ag", "allowed_in": "Raman", "gruneisen_parameter": 1.52, "slope_cm-1_per_GPa": 3.6, "kinetic_energy_and_motion": "O 96%; stretches La–O"}, {"frequency_cm-1": 297, "symmetry": "Tu", "allowed_in": "infrared", "gruneisen_parameter": 0.92, "slope_cm-1_per_GPa": 2.2, "kinetic_energy_and_motion": "O 94%; stretches La–O"}, {"frequency_cm-1": 309, "symmetry": "Tg", "allowed_in": "Raman", "gruneisen_parameter": 1.68, "slope_cm-1_per_GPa": 4.2, "kinetic_energy_and_motion": "O 97%; stretches La–O"}, {"frequency_cm-1": 309, "symmetry": "Eg", "allowed_in": "Raman", "gruneisen_parameter": 2.34, "slope_cm-1_per_GPa": 5.9, "kinetic_energy_and_motion": "O 95%"}, {"frequency_cm-1": 318, "symmetry": "Tg", "allowed_in": "Raman", "gruneisen_parameter": 1.69, "slope_cm-1_per_GPa": 4.4, "kinetic_energy_and_motion": "O 96%; stretches La–O"}, {"frequency_cm-1": 336, "symmetry": "Eu", "allowed_in": "neither Raman nor infrared", "gruneisen_parameter": 1.26, "slope_cm-1_per_GPa": 3.4, "kinetic_energy_and_motion": "O 92%"}, {"frequency_cm-1": 339, "symmetry": "Tu", "allowed_in": "infrared", "gruneisen_parameter": 0.77, "slope_cm-1_per_GPa": 2.1, "kinetic_energy_and_motion": "O 97%; stretches La–O"}, {"frequency_cm-1": 343, "symmetry": "Au", "allowed_in": "neither Raman nor infrared", "gruneisen_parameter": 1.5, "slope_cm-1_per_GPa": 4.2, "kinetic_energy_and_motion": "O 98%; stretches La–O"}, {"frequency_cm-1": 343, "symmetry": "Ag", "allowed_in": "Raman", "gruneisen_parameter": 1.37, "slope_cm-1_per_GPa": 3.8, "kinetic_energy_and_motion": "O 99%; stretches La–O"}, {"frequency_cm-1": 360, "symmetry": "Tg", "allowed_in": "Raman", "gruneisen_parameter": 1.63, "slope_cm-1_per_GPa": 4.8, "kinetic_energy_and_motion": "O 98%; stretches La–O"}, {"frequency_cm-1": 373, "symmetry": "Tu", "allowed_in": "infrared", "gruneisen_parameter": 1.74, "slope_cm-1_per_GPa": 5.3, "kinetic_energy_and_motion": "O 98%; stretches La–O"}, {"frequency_cm-1": 385, "symmetry": "Tg", "allowed_in": "Raman", "gruneisen_parameter": 1.39, "slope_cm-1_per_GPa": 4.4, "kinetic_energy_and_motion": "O 99%; stretches La–O"}, {"frequency_cm-1": 394, "symmetry": "Tu", "allowed_in": "infrared", "gruneisen_parameter": 1.48, "slope_cm-1_per_GPa": 4.7, "kinetic_energy_and_motion": "O 99%; stretches La–O"}, {"frequency_cm-1": 475, "symmetry": "Tg", "allowed_in": "Raman", "gruneisen_parameter": 1.06, "slope_cm-1_per_GPa": 4.1, "kinetic_energy_and_motion": "O 96%"}, {"frequency_cm-1": 475, "symmetry": "Au", "allowed_in": "neither Raman nor infrared", "gruneisen_parameter": 0.67, "slope_cm-1_per_GPa": 2.6, "kinetic_energy_and_motion": "O 95%; stretches La–O"}, {"frequency_cm-1": 505, "symmetry": "Tu", "allowed_in": "infrared", "gruneisen_parameter": 1.19, "slope_cm-1_per_GPa": 4.9, "kinetic_energy_and_motion": "O 95%; stretches La–O"}, {"frequency_cm-1": 511, "symmetry": "Ag", "allowed_in": "Raman", "gruneisen_parameter": 1.23, "slope_cm-1_per_GPa": 5.1, "kinetic_energy_and_motion": "O 100%; stretches Y–O"}, {"frequency_cm-1": 516, "symmetry": "Eg", "allowed_in": "Raman", "gruneisen_parameter": 1.08, "slope_cm-1_per_GPa": 4.5, "kinetic_energy_and_motion": "O 100%; stretches La–O"}, {"frequency_cm-1": 527, "symmetry": "Eu", "allowed_in": "neither Raman nor infrared", "gruneisen_parameter": 1.29, "slope_cm-1_per_GPa": 5.5, "kinetic_energy_and_motion": "O 96%; stretches La–O"}, {"frequency_cm-1": 531, "symmetry": "Tg", "allowed_in": "Raman", "gruneisen_parameter": 1.37, "slope_cm-1_per_GPa": 5.9, "kinetic_energy_and_motion": "O 97%; stretches La–O"}], "bulk_modulus_GPa": 123}, "structure": {"cell": {"a": 11.192}, "sites": [["La", "24d", 0.2815, 0, 0.25], ["Y", "8a", 0, 0, 0], ["O", "48e", 0.0954, 0.1343, 0.6266]], "relaxed_in": "r²SCAN", "starting_structure": "an ordered model of a disordered alloy, made by putting other elements into a structure from the Materials Project or the Crystallography Open Database and relaxing it with the learned potential PET-OMat"}, "ground_state": {"method": "r²SCAN", "program": "dft", "energy_above_hull_meV_per_atom": 23, "magnetic_order": "none"}, "notes_on_the_results": {"notes": ["A separate calculation of its harmonic spectrum, by frozen waves, found no imaginary mode at its own wavevectors.", "The remaining notes are on the crystal's structure and ground state.", "Another structure of this formula, one built by analogy in space group R-3, lies 20 meV per atom below the crystal."]}, "run_times": {"this_property": ["r²SCAN relaxation in a fixed cell, 3 runs (40 atoms, 4×4×4 k-mesh): from 21 s (4 steps) to 32 s (5 steps) on 16 vCPUs (AMD EPYC), summing to 76 s.", "r²SCAN DFPT Γ-point phonons with their ground state, 3 runs (40 atoms, 3×3×3 k-mesh): 91 s to 1.7 min each on 16 vCPUs (AMD EPYC), summing to 4.7 min.", "Together these used 96 vCPU-minutes."]}}